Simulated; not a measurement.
{"material": "amorphous Be₀.₇La₀.₃O₁.₁₅ on 4H-SiC", "family": "amorphous insulators on GaN and silicon carbide", "design": {"channel": "4H-SiC", "host": "Be", "guest": "La", "share": 0.3, "nitrogen": 0}, "what": "band alignment of amorphous Be₀.₇La₀.₃O₁.₁₅ on 4H-SiC(0001)", "method": "The line-up is the mean of 10 stacks in r²SCAN, and the insulator's edges are the median of 6 vibrating cells in dielectric-dependent PBE0. All were quenched with the learned potential PET-MAD. The channel's edges are HSE06's, with spin–orbit coupling. The code is our DFT code, but for the channel's lattice and spin–orbit shift and the permittivity, which are VASP's. The interfaces are abrupt, with no interlayer. A stack has a gap if r²SCAN gives it over 0.3 eV at its one k-point. The others are averaged in, and the barriers are unsound if they are the majority. The optical permittivity is from r²SCAN in VASP.", "check_against_measurements": {"summary": "Barriers for holes were compared with 18 photoemission values from three groups, mostly of simple oxides on GaN. A change of insulator within one group's values was 0.63 eV off, against 1.03 eV for predicting no change, but among the metal oxides alone it was hardly better than predicting no change. Barriers for electrons failed the same check (1.6 eV off, no better than no change), and oxynitrides, the interface's own dipole and the other properties are unchecked.", "properties": {"barrier for holes": {"bar": "missed, with an error in a change of 0.63 eV, where 0.5 was allowed and predicting no change gives 1.03", "least_change_taken_as_resolved": "0.65 eV"}}, "failed": {"barrier for electrons": "an error in a change of 1.63 eV, against a bar of 0.50 and 1.60 for predicting no change"}}, "known_limit": "Against 12 measured cases on GaN and SiC, ten of this method's conduction edges were within about 0.8 eV, as often high as low. MgO's was about 3 eV too low, and that of an oxide of Al and Ti 1.5 eV too high. So a change in the barrier for electrons between insulators was no better than predicting none.", "caveats": ["By our own rule, a cell is partly crystallised if its cations' strongest Bragg peak is over half a perfect crystal's. Glassy ones have 0.15 to 0.4 of it, and some lie between.", "The hybrid's gaps of these glasses can miss those of real films by about 2 eV either way. Silica's is 9.9 eV against a measured 8.9 (Afanas'ev and Stesmans, 2000), and MgO's barriers on GaN are 2.3 eV for holes and 0.1 for electrons, against a measured 1.2 and 2.8 (Supardan and colleagues, 2019)."], "percent_of_stacks_with_a_gap": 100.0, "channel_gap_ev": 3.137, "values": {"electron_barrier_ev": 1.418, "hole_barrier_ev": 2.023, "insulator_gap_ev": 6.578, "density_g_cm3": 4.522, "optical_permittivity": 3.423}, "standard_errors_of_sampling": {"electron_barrier_ev": 0.119, "hole_barrier_ev": 0.124, "insulator_gap_ev": 0.121, "density_g_cm3": 0.032, "optical_permittivity": 0.024}, "partly_crystallised_but_counted_with_the_rest": {"stacks": "0 of 10", "cells_of_the_glass": "0 of 6"}, "definitions": "The barrier for holes is the channel's valence edge less the insulator's, and that for electrons is the insulator's conduction edge less the channel's. By our own rule, the glass's valence edge passes over one filled level for every 20 anions, which in oxides usually puts it 0.2 to 0.7 eV under the highest, and with nitrogen can put it further. Its conduction edge passes over up to as many empty levels that are spread over fewer than ten atoms.", "run_times": ["r²SCAN and HSE06 on the channel's crystal in our DFT code (8 atoms): 8 s on 16 vCPUs (Intel Xeon).", "melt, quench and vibrations of the glass with PET-MAD, 6 runs (129 atoms): 2,774 to 3,009 s each on 4 vCPUs (AMD EPYC).", "r²SCAN relaxation of the glass in our DFT code, 6 runs (129 atoms): 213 to 464 s each on 16 vCPUs (AMD EPYC, Intel Xeon).", "levels of the glass in our DFT code, once with HSE06 and twice with dielectric-dependent PBE0, 6 runs (129 atoms): 229 to 921 s each on 16 vCPUs (AMD EPYC, Intel Xeon).", "melt and quench of the insulator on the channel with PET-MAD, 10 runs (294 atoms): 1,230 to 1,752 s each on 16 vCPUs (AMD EPYC, Intel Xeon).", "r²SCAN relaxation of the stack in our DFT code, 10 runs (390 atoms): 127 to 499 s each on 16 vCPUs (AMD EPYC, Intel Xeon)."]}